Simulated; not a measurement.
{"film": "amorphous In–Ga–Zn oxide (In:Ga:Zn = 1:4:1)", "defect": "one added H", "method": "Plane-wave PAW DFT in VASP 6.6.1, with the potentials In_d, Ga_d_GW, Zn, O and H, at 450 eV, in a periodic amorphous cell of about 72 metal atoms, made self-consistent at the one k-point (¼, ¼, ¼). Each run begins with a rough one in PBEsol, which in a charged cell gives a BRMIX warning, as it starts from neutral atoms. Every run is a single point at a structure that r²SCAN relaxed in our DFT code, in a cell that a learned potential had quenched. A defect's structure is a minimum from a search about one site. It needn't be the lowest there, nor its charge the stable one. The cell has one defect for about 100 O, and a uniform background cancels any charge. Its O are matched to the perfect film's by the least movement, which also names any vacant site, and a distance from the defect is from the nearest of that site and its H. r²SCAN and LAK are meta-GGAs, and HSE06 is a screened hybrid. A shift is a core electron's binding energy, as XPS sees it, less its element's mean in the perfect cell. An initial-state shift has no hole, and is that of the depth of r²SCAN's 1s level, for the metals too. A shift with the hole comes from the cost in total energy of taking an electron from one atom's O 1s, In 3d, Ga 2p or Zn 2p shell and out of the cell, while the valence electrons relax, without spin, and the atoms and the other core electrons are held. That cost less the 1s level's depth is set against its mean over eight O, or two atoms of that metal, drawn at random from the perfect cell, and the difference is added to the initial-state shift. A defect's cell is aligned with the perfect one on the levels of the half of the atoms that lie furthest from the defect. The atoms described are any hydroxyl's O, the nearest metal to any H on metal and, where electrons are trapped, the nearby metal or pair of metals whose spheres gain most s electrons in r²SCAN. Beside an H, those must also match the metals that hold the electrons in our DFT code. If that leaves no O or no metal, the most changed one is added, which is that within 4 Å whose 1s level the defect moves most, up or down. In, Ga and Zn count as bonded to O within 2.65, 2.35 and 2.5 Å, and to H within 2.45, 2.2 and 2.25, and H to O within 1.3.", "film's_making": "The film is modelled by 8 cubic, periodic and stoichiometric cells of 174 atoms, with no surface and no hydrogen of their own. A learned potential cooled each from a melt, at 10 K/ps from 1,900 to 700 K, at no pressure. r²SCAN relaxed the cells to zero pressure, though a cube keeps a shear stress of about 1 GPa, and aged them: it put a vacancy (neutral, and +2) or a proton at each O, or a hydride beside each metal atom, relaxed, undid that and relaxed again, and kept any form that was over 0.04 eV lower with no O–O or metal–metal bond. A wider search can still find lower ones. A sputtered or ALD film isn't made so, and its structure may differ.", "known_errors": "An initial-state shift can have the wrong sign beside a defect: in our first 450 or so defects, r²SCAN's hole added 0.4 to 1.0 eV at a hydroxyl, and took 0.3 to 1.0 eV from a metal with trapped electrons, 0.2 ± 0.1 from a hydride's metal and 0.1 ± 0.2 from an O beside a vacancy. Beside a charged defect that was alone, with no free carriers, the shifts would be roughly 0.2 eV higher for each positive charge and lower for each negative one, which can be 100% of them, and that isn't added. The few drawn atoms leave the zero of the shifts with a hole unsure by about 0.04 eV, or 8% of a shift of 0.5 eV. In five defects' cells, a cutoff of 600 eV or four k-points moved r²SCAN's shifts by at most 0.01 eV, or 2% of their mean size. Between gases, such shifts were within about 5% of those of PySCF with all electrons, though each metal had only two or three gases. No larger cell was tried, and no second code has repeated a film.", "lab_check": "Against hydroxyls' measured O 1s shifts in eight crystalline hydroxides and oxyhydroxides, r²SCAN's were 14% (0.16 eV) off on average, mostly too small, which passes our bar of 25%. LAK's and HSE06's were 12% off. In amorphous InGaZnO₄, ZnGa₂O₄ and ZnAl₂O₄, seven separations of O 1s from a metal's line, less the same in that metal's own oxide, were 92% (0.23 eV) off in r²SCAN, which misses that bar, though the sources themselves scatter by 0.1 to 0.3 eV. The shifts of metal–metal bonds in GaSe and InSe had the right sign and were 33% too small, but are too few for a test. No shift at a vacancy or a hydride was checked.", "series": "XPS shifts: added H atoms in amorphous In–Ga–Zn oxide (In:Ga:Zn = 1:4:1)", "cell": {"name": "cell 3, site 134", "atoms_with_no_defect": "In12 Ga48 Zn12 O102", "side_Å": 12.95, "film's_density_g/cm³": 5.53}, "charge": "−1", "hydrogen_is": "a hydroxyl", "atoms_within_4_Å_of_the_defect_or_described_below,_by_their_numbers_in_this_cell,_xyz_in_Å": "H 174: 0.00 0.00 0.00; O 102: 0.26 -0.95 0.34; O 134: -0.45 1.31 -0.34; Zn 64: -2.15 1.08 0.36; Ga 22: 0.89 1.81 -1.44; O 147: 2.40 0.81 -0.52; In 3: 1.83 -0.62 1.74; Zn 67: 1.57 -1.94 -0.96; Zn 63: -1.29 -1.48 1.83; O 96: -2.61 -0.99 -0.05; Ga 27: -1.74 -1.82 -1.41; O 77: -1.08 -0.55 -2.68; O 76: -1.64 0.50 2.49; O 142: 1.40 1.38 2.36; Ga 25: -0.36 1.84 2.61; O 123: -0.14 -2.71 -1.72; O 159: 0.46 -1.77 2.87; O 98: 2.83 -2.13 0.56; O 132: -1.07 3.23 1.66; O 100: 2.44 -1.31 -2.60; O 167: -0.53 2.38 -2.94; Ga 51: -1.80 1.02 -3.24; O 73: 1.44 3.49 -0.81; O 162: 2.12 1.66 -2.89; Ga 53: 3.34 0.29 -2.13; In 5: -0.43 -3.95 0.58", "about_this_form": ["In r²SCAN this form's highest filled level lies over the conduction edge or within 0.3 eV of it, so in a larger cell the band may take its electrons.", "Its H is bonded as at charge +1, and metals nearby trap the two further electrons. Except in Ga-rich films with no In, such forms nearly always lie over their site's form at +1 in HSE06, even with the Fermi level at the conduction edge."], "atoms": [{"line": "O 1s of atom 102", "is": "a hydroxyl's O", "neighbours_(and_how_many_O_each_metal_has)": "Zn at 2.09 Å (4 O), In at 2.13 Å (5 O), Zn at 2.22 Å (5 O); H at 1.041 Å", "from_the_defect_Å": 1.04, "in_the_perfect_film": "Ga at 1.89 Å (5 O), Zn at 1.96 Å (4 O), In at 2.07 Å (5 O)", "moved_from_there_Å": 2.4, "initial-state_shift_in_r²SCAN_eV": -0.29, "of_which_the_change_from_the_perfect_film_eV": -0.02, "shift_with_the_hole_eV": {"r²SCAN": -0.26, "LAK": -0.23, "HSE06": -0.32}}, {"line": "In 3d of atom 5", "is": "a metal with a share of the trapped electrons", "neighbours": "O at 2.14, 2.23, 2.35 and 2.62 Å; nearest metal Zn at 2.90 Å", "from_the_defect_Å": 4.02, "in_the_perfect_film": "O at 2.06, 2.07, 2.12, 2.20 and 2.20 Å; nearest metal Ga at 3.06 Å", "moved_from_there_Å": 0.22, "s_electrons_gained_in_r²SCAN": 0.28, "initial-state_shift_in_r²SCAN_eV": -0.1, "of_which_the_change_from_the_perfect_film_eV": -0.39, "shift_with_the_hole_eV": {"r²SCAN": -0.84, "LAK": -0.79, "HSE06": -0.93}}], "other_atoms_within_4_Å": {"columns": "the atom (and its neighbours), its distance from the defect in Å, its initial-state shift in r²SCAN, and the change in that from the perfect film, in eV", "rows": ["O 134 (GaZn, was InGaZn) 1.43 -0.93 -0.53", "Zn 64 (4 O) 2.44 -0.03 -0.53", "Ga 22 (5 O) 2.48 -0.27 -0.21", "O 147 (Ga2Zn, was InGa2Zn) 2.59 -0.49 -0.45", "In 3 (5 O, was 6 O) 2.60 -0.16 -0.44", "Zn 67 (4 O) 2.67 0.07 -0.21", "Zn 63 (5 O, was 4 O) 2.69 0.08 0.03", "O 96 (Ga2Zn2, was Ga3Zn) 2.79 -0.01 0.14", "Ga 27 (4 O, was 5 O) 2.88 0.48 0.56", "O 77 (Ga3) 2.94 0.69 0.82", "O 76 (Ga2Zn2) 3.02 0.19 -0.16", "O 142 (InGa2) 3.07 0.26 0.11", "Ga 25 (4 O) 3.21 -0.24 -0.14", "O 123 (InGa2Zn) 3.21 0.12 0.01", "O 159 (InGaZn) 3.41 -0.48 -0.46", "O 98 (In2GaZn) 3.59 -0.30 -0.33", "O 132 (GaZn2) 3.79 -0.44 -0.36", "O 100 (Ga2Zn) 3.80 -0.19 -0.07", "O 167 (Ga3) 3.83 0.28 0.31", "Ga 51 (4 O, was 5 O) 3.84 0.51 0.57", "O 73 (InGaZn2) 3.86 -0.18 -0.17", "O 162 (Ga3) 3.95 -0.18 -0.15", "Ga 53 (5 O) 3.97 -0.05 -0.13"]}, "initial-state_shifts_in_r²SCAN_of_the_cell's_101_O_other_than_a_hydroxyl's": {"mean_change_from_the_perfect_film_of_the_14_within_4_Å_eV": -0.09, "greatest_eV": {"here": 0.84, "at_the_same_sites_in_the_perfect_film": 0.74}, "number_over_+0.8_eV": {"here": 3, "at_the_same_sites_in_the_perfect_film": 0}}, "rough_addition_to_the_shifts_beside_the_defect_if_it_were_alone,_with_no_background_or_free_carriers,_as_a_point_charge_in_the_film's_calculated_static_permittivity_eV": -0.22, "mean_seconds_for_one_hole_on_16_vCPUs,_with_the_last_two_starting_from_r²SCAN's_orbitals": {"the start in PBEsol": 250, "r²SCAN": 420, "LAK": 426, "HSE06": 2812}, "run_times": ["r²SCAN ground state, with core levels and field gradients, in VASP, 2 runs (174 to 175 atoms): 761 to 847 s each on 16 vCPUs (AMD EPYC).", "single points with a core hole in r²SCAN, then LAK, then HSE06, in VASP, 2 runs (175 atoms): 3,815 to 4,005 s each on 16 vCPUs (AMD EPYC, Intel Xeon).", "LAK ground state, with core levels and field gradients, in VASP (175 atoms): 957 s on 16 vCPUs (AMD EPYC).", "HSE06 ground state, with core levels and field gradients, in VASP (175 atoms): 3,734 s on 16 vCPUs (AMD EPYC)."]}